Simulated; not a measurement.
{"formula": "Ce2I3Cl2", "space_group": "C2/m", "property": "band gap", "method": {"name": "HSE06, without phonons or spin–orbit coupling", "program": "dft", "known_error": "We have no test on such magnets, and in our tests on 44 magnetic insulators of 3d metals HSE06 missed the measured gap by 0.7 eV on average."}, "notes": ["Spin–orbit coupling, which is left out, may narrow this gap.", "In our tests on 207 iodides, it took 0.2 eV off the gap in the median, and up to 0.5.", "The remaining notes are on the crystal's structure and ground state.", "r²SCAN+U can choose the wrong magnetic order, or give one to a crystal that really has none."], "caution": "The crystal's structure or ground state is in some doubt; see the notes after the results.", "structure": {"cell": {"a": 14.405, "b": 4.364, "c": 8.359, "beta": 104.12}, "sites": [["Ce", "4i", 0.3189, 0, 0.7986], ["I", "2a", 0, 0, 0], ["I", "4i", 0.1308, 0, 0.4649], ["Cl", "4i", 0.3045, 0, 0.1509]], "relaxed_in": "r²SCAN+U (U = 1 eV on Ce)", "starting_structure": "a calculated one from the Alexandria database"}, "values": {"band_gap_eV": 0.97, "gap_type": null, "least_direct_gap_eV": null, "band_gap_with_spin_orbit_eV": null, "sizes_of_the_largest_moments_within_atomic_spheres_μB": {"Ce": 1.25}}, "ground_state": {"method": "r²SCAN+U", "program": "dft", "energy_above_hull_meV_per_atom": 15, "band_gap_eV": 0.23, "band_gap_with_spin_orbit_eV": 0.25, "magnetic_order": "antiferromagnetic", "kind_of_order_is_decided_in_this_method": false}, "notes_on_the_results": {"notes": ["Whether the gap is direct is left open, since the calculated cell, of 14 atoms, is nearly 2 copies of a smaller one, whose bands it folds together.", "HSE06 with spin–orbit coupling isn't set up here for magnets. The change that the coupling makes in r²SCAN+U would leave a gap of 0.99 eV, but what it does to this partly filled shell there needn't hold in HSE06.", "The remaining notes are on the crystal's structure and ground state.", "The magnetic order is undecided, since the lowest states are too close to rank with confidence.", "The gap depends on the order: in r²SCAN+U and on the same k-points, another state, with a net moment of 3.0 μB per formula unit, has a gap that is 0.08 eV narrower.", "A distortion to a lower symmetry shifts atoms by up to 0.08 Å, which is averaged out in the structure that is given."]}, "run_times": {"this_property": ["HSE06 single point with band energies, with its SCF unconverged, 2 runs (14 atoms, 3×3×3 k-mesh, spin-polarised): 1.9 min (bands at 8 k-points) and 2.6 min (bands at 7 k-points) on 32 vCPUs (Intel Xeon).", "HSE06 single point with band energies, 3 runs (14 atoms, 3×3×3 k-mesh, spin-polarised): from 77 min to 2.4 h (both of those: bands at 8 k-points) on 32 vCPUs (Intel Xeon), summing to 6.1 h.", "PBEsol+U single point, 2 runs (14 atoms, 8 k-points, spin-polarised): 82 s to 16 min each on 4 vCPUs (Intel Xeon).", "PBEsol+U search for the lowest filling of the orbitals (14 atoms, 8 k-points, spin-polarised, light settings): 4.7 min on 4 vCPUs (Intel Xeon).", "Together these used 199 vCPU-hours."]}}